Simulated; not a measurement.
{"formula": "LiCrGeS3", "space_group": "P2_1/m", "property": "magnetic ordering temperature, exchange couplings and magnons", "method": {"name": "r²SCAN+rVV10 fit to collinear orders' energies, with a classical Monte Carlo", "program": "The DFT code and UppASD 6.0.2", "known_error": "On insulators in our tests, it came within a quarter of the measured ordering temperature for 8 of 17, and was mostly too high."}, "notes": ["These values belong to the calculated collinear order, which may well not be the real one, and another order would have others.", "The couplings are from the energies of collinear orders, with the relaxed crystal held. 15 runs were made, in cells of up to 24 atoms. The k-meshes have 24 to 48 points.", "The magnons are from linear spin-wave theory without anisotropy.", "The Curie–Weiss temperature is much rougher than an ordering temperature, and can have the wrong sign where couplings compete.", "A coupling's neighbours are the number of such pairs that an atom of its first site has, on average.", "With the same couplings, quantum spins S would have mean-field and Curie–Weiss temperatures (S + 1)/S times as large as these classical ones.", "For Cr, Mn, Fe and Ni, r²SCAN's couplings are about 1.2 to 2.2 times too strong (judging by Alaei et al., arXiv:2504.15764). Classical spins order too low, which partly hides that in the temperature.", "The remaining notes are on the crystal's structure and ground state.", "Without a U, the gap in r²SCAN+rVV10 of a compound with moments on an open d shell can be several times too narrow.", "r²SCAN+rVV10 can choose the wrong magnetic order, or give one to a crystal that really has none."], "caution": "Some of these results are doubtful; see the notes after them.", "structure": {"cell": {"a": 5.995, "b": 3.53, "c": 10.319, "beta": 101.71}, "sites": [["Li", "2e", 0.052, 0.25, 0.1527], ["Cr", "2e", 0.5491, 0.25, 0.1432], ["Ge", "2e", 0.3589, 0.25, 0.5633], ["S", "2e", 0.2527, 0.25, 0.9479], ["S", "2e", 0.6431, 0.25, 0.7606], ["S", "2e", 0.8356, 0.25, 0.3482]], "relaxed_in": "r²SCAN+rVV10", "starting_structure": "a calculated one from the Open Quantum Materials Database"}, "values": {"neel_temperature_K": 61, "mean_field_temperature_K": 143, "curie_weiss_temperature_K": -29, "model_keeps_the_order": true, "magnon_bandwidth_meV": 33, "fastest_magnon_speed_km_per_s": 8.8, "slowest_magnon_speed_km_per_s": 1.2, "mean_spins_with_what_they_induce_μB": {"Cr": 3.0}, "chief_couplings": [{"pair": "Cr–Cr", "distance_Å": 3.39, "neighbours": 2, "spins": "opposed", "J_meV": -11.1}, {"pair": "Cr–Cr", "distance_Å": 3.53, "neighbours": 2, "spins": "parallel", "J_meV": 5.4}, {"pair": "Cr–Cr", "distance_Å": 6.0, "neighbours": 2, "spins": "parallel", "J_meV": -0.39}, {"pair": "Cr–Cr", "distance_Å": 6.96, "neighbours": 4, "spins": "parallel", "J_meV": 0.24}, {"pair": "Cr–Cr", "distance_Å": 7.71, "neighbours": 2, "spins": "parallel", "J_meV": 1.9}]}, "ground_state": {"method": "r²SCAN+rVV10", "program": "dft", "energy_above_hull_meV_per_atom": 17, "magnetic_order": "antiferromagnetic"}, "notes_on_the_results": {"notes": ["They are fitted to E = −Σ J e·e over pairs of unit vectors, so a positive J favours parallel spins. There are 6 couplings, out to 7.7 Å, which take in those of longer bonds. Of the couplings, 1 is too small to tell from none, and taken as none. The fit has no separate term for 3 bonds within that reach, the shortest at 6.03 Å, so their couplings are either missing or taken in by others. The model lacks a coupling between spins two steps apart along a row of neighbours, at 7.1 Å, which no order in a merely doubled cell can show. The fit misses the energies by 0.30 meV per spin, where those energies span 26 meV per spin. So large a misfit could hide weak couplings that matter, so the results are rough.", "All of one atom's couplings add up to: Cr +36.9 meV. In such a sum each counts as positive where it favours this order. In the model, parallel spins lie 22 meV per spin above this order, with the structure held.", "In the model this order is stable against every small turn, so no spiral, canting or other order lies lower. But the coupling that the model lacks, two steps along a row, can turn such an order into a spiral, and usually lowers the ordering temperature. So a spiral isn't ruled out for the crystal.", "In one direction its order has next to no stiffness, since its layers or chains are hardly coupled or since couplings cancel, and a lone layer or chain of such spins never quite orders. So the Monte Carlo's figure is only an estimate: the temperature at which the order spreads across the finite sample that was simulated, or across one of its layers. Whether and where the real crystal orders would depend on its anisotropy and on quantum fluctuations, which are left out."]}, "run_times": {"this_property": ["r²SCAN+rVV10 single point, 13 runs (24 atoms, 24 k-points, spin-polarised): 9 to 16 s each on 16 vCPUs (Intel Xeon), summing to 2.6 min.", "r²SCAN+rVV10 single point, 2 runs (12 atoms, 48 k-points, spin-polarised): 20 to 30 s each on 4 vCPUs (Intel Xeon).", "UppASD, classical Heisenberg Monte Carlo temperature scan with the model's ground state and spin waves (4 spins and 24 couplings per cell, supercells of some thousands of spins): 22 s on 16 vCPUs (AMD EPYC).", "Together these used 51 vCPU-minutes."]}}